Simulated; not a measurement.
{"formula": "NbRuIrZn", "space_group": "F-43m", "property": "Mössbauer parameters", "of": {"nucleus": "99Ru"}, "method": {"name": "r²SCAN", "program": "dft", "known_error": "In our tests its isomer shifts missed 11 measured ones by 0.06 mm/s on average, of a range of 1.9."}, "notes": ["The parameters are for atoms at rest. Velocities are for the γ ray of 89.4 keV.", "The isomer shift is against Ru metal, from the density at the nucleus by a straight line that is fitted to the measured shifts of 11 sites. Four of those are complex ions, which we calculated in salts of our own choice.", "The values leave out spin–orbit coupling."], "structure": {"cell": {"a": 6.169}, "sites": [["Nb", "4a", 0, 0, 0], ["Ru", "4c", 0.25, 0.25, 0.25], ["Ir", "4d", 0.75, 0.75, 0.75], ["Zn", "4b", 0.5, 0.5, 0.5]], "relaxed_in": "r²SCAN", "starting_structure": "a calculated one from the Open Quantum Materials Database"}, "values": {"sites": {"Ru": {"isomer_shift_mm_per_s": -0.38, "quadrupole_coupling_mm_per_s": 0}}}, "ground_state": {"method": "r²SCAN", "program": "dft", "energy_above_hull_meV_per_atom": 0, "magnetic_order": "none"}, "notes_on_the_results": {"notes": ["By Löwdin's projections, Ru's d orbitals hold 7.54 electrons. These counts move charge from anions to cations, so they compare only between sites with like neighbours, and to about 0.03 electron."]}, "run_times": {"this_property": ["r²SCAN single point with electric field gradients, 2 runs (4 atoms): 27 s (19×19×19 k-mesh) and 49 s (26×26×26 k-mesh) on 4 vCPUs (AMD EPYC).", "r²SCAN single point (4 atoms, 15×15×15 k-mesh): 21 s on 4 vCPUs (AMD EPYC).", "Together these used 6.5 vCPU-minutes."]}}